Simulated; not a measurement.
{"material": "amorphous Hf₀.₅Si₀.₅O₁.₇₁N₀.₁₉ on 4H-SiC", "family": "amorphous insulators on GaN and silicon carbide", "design": {"channel": "4H-SiC", "host": "Hf", "guest": "Si", "share": 0.5, "nitrogen": 0.1}, "what": "one periodic stack of amorphous Hf₀.₅Si₀.₅O₁.₇₁N₀.₁₉ and 4H-SiC(0001), with two interfaces", "formula": "Hf18C120H24N8O72Si138", "method": "Quenched from the melt with the learned potential PET-MAD, and partly relaxed in r²SCAN with the channel's inner planes held. The barriers use this stack's line-up, HSE06 edges for the channel, and dielectric-dependent PBE0 edges for the vibrating glass. The channel is two mirrored halves, whose backs are capped with hydrogen and face each other across a gap.", "check_against_measurements": {"summary": "Barriers for holes were compared with 18 photoemission values from three groups, mostly of simple oxides on GaN. A change of insulator within one group's values was 0.63 eV off, against 1.03 eV for predicting no change, but among the metal oxides alone it was hardly better than predicting no change. Barriers for electrons failed the same check (1.6 eV off, no better than no change), and oxynitrides, the interface's own dipole and the other properties are unchecked.", "properties": {"barrier for holes": {"bar": "missed, with an error in a change of 0.63 eV, where 0.5 was allowed and predicting no change gives 1.03", "least_change_taken_as_resolved": "0.65 eV"}}, "failed": {"barrier for electrons": "an error in a change of 1.63 eV, against a bar of 0.50 and 1.60 for predicting no change"}}, "known_limit": "Against 12 measured cases on GaN and SiC, ten of this method's conduction edges were within about 0.8 eV, as often high as low. MgO's was about 3 eV too low, and that of an oxide of Al and Ti 1.5 eV too high. So a change in the barrier for electrons between insulators was no better than predicting none.", "caveats": ["By our own rule, a cell is partly crystallised if its cations' strongest Bragg peak is over half a perfect crystal's. Glassy ones have 0.15 to 0.4 of it, and some lie between.", "The hybrid's gaps of these glasses can miss those of real films by about 2 eV either way. Silica's is 9.9 eV against a measured 8.9 (Afanas'ev and Stesmans, 2000), and MgO's barriers on GaN are 2.3 eV for holes and 0.1 for electrons, against a measured 1.2 and 2.8 (Supardan and colleagues, 2019)."], "against_photoemission": "This very pair wasn't compared. In the check's Al₂Hf₂O₇ on 4H-SiC, the insulator's conduction edge over the channel's valence edge is 0.24 eV below one group's measured value, and the barrier for holes is 1.01 eV above one group's measured value. In the check's HfO₂ on 4H-SiC, the insulator's conduction edge over the channel's valence edge is 0.23 eV above one group's measured value, and the barrier for holes is 0.57 eV above one group's measured value. In the check's SiO₂ on 4H-SiC, the insulator's conduction edge over the channel's valence edge is 0.13 eV above one group's measured value, and the barrier for holes is 0.88 eV above one group's measured value. Nitrogen moves the valence edge, and this design may miss by another amount.", "quench_ps": 14.1, "partly_crystallised": false, "strongest_bragg_peak_of_the_cations": 0.311, "barriers_ev": {"electrons": 0.663, "holes": 2.55}, "r2scan_gap_at_one_k_point_ev": 2.891, "largest_force_left_ev_angstrom": 0.064, "structure_from_learned_potential": {"lattice_angstrom": [[9.228, 5.328, 0.0], [-9.228, 5.328, 0.0], [0.0, 0.0, 45.107]], "sites_fractional": [["Si", 0.0036, 0.5056, 0.6052], ["Si", 0.1685, 0.8427, 0.6084], ["Si", 0.9989, 0.0056, 0.6076], ["Si", 0.1747, 0.3481, 0.61], ["Si", 0.3339, 0.6745, 0.6075], ["Si", 0.3314, 0.1694, 0.6079], ["Si", 0.5078, 0.5065, 0.6067], ["Si", 0.6685, 0.833, 0.6115], ["Si", 0.5039, 0.0099, 0.6085], ["Si", 0.6735, 0.3379, 0.6062], ["Si", 0.8374, 0.6713, 0.6054], ["Si", 0.8359, 0.1698, 0.6062], ["C", 0.1684, 0.6749, 0.5935], ["C", 0.3354, 0.0048, 0.5936], ["C", 0.1683, 0.1762, 0.5943], ["C", 0.3394, 0.5083, 0.5939], ["C", 0.5038, 0.8398, 0.5957], ["C", 0.5025, 0.3349, 0.5947], ["C", 0.6711, 0.6725, 0.5932], ["C", 0.8308, 0.9998, 0.5939], ["C", 0.6701, 0.1716, 0.5928], ["C", 0.8359, 0.5035, 0.5916], ["C", 0.0028, 0.8393, 0.5932], ["C", 0.0052, 0.3386, 0.5939], ["Si", 0.1671, 0.6688, 0.5516], ["Si", 0.3334, 0.0005, 0.552], ["Si", 0.1668, 0.1689, 0.5523], ["Si", 0.3341, 0.5011, 0.552], ["Si", 0.5012, 0.8345, 0.5528], ["Si", 0.5, 0.3331, 0.552], ["Si", 0.6674, 0.6686, 0.5517], ["Si", 0.8321, 0.9987, 0.5522], ["Si", 0.6669, 0.1672, 0.5514], ["Si", 0.8335, 0.5002, 0.5507], ["Si", 0.0008, 0.8345, 0.5516], ["Si", 0.0014, 0.3338, 0.5518], ["C", 0.1667, 0.5, 0.5379], ["C", 0.3333, 0.8333, 0.5379], ["C", 0.1667, 1.0, 0.5379], ["C", 0.3333, 0.3333, 0.5379], ["C", 0.5, 0.6667, 0.5379], ["C", 0.5, 0.1667, 0.5379], ["C", 0.6667, 0.5, 0.5379], ["C", 0.8333, 0.8333, 0.5379], ["C", 0.6667, 1.0, 0.5379], ["C", 0.8333, 0.3333, 0.5379], ["C", 0.0, 0.6667, 0.5379], ["C", 0.0, 0.1667, 0.5379], ["Si", 0.1667, 0.5, 0.4959], ["Si", 0.3333, 0.8333, 0.4959], ["Si", 0.1667, 1.0, 0.4959], ["Si", 0.3333, 0.3333, 0.4959], ["Si", 0.5, 0.6667, 0.4959], ["Si", 0.5, 0.1667, 0.4959], ["Si", 0.6667, 0.5, 0.4959], ["Si", 0.8333, 0.8333, 0.4959], ["Si", 0.6667, 1.0, 0.4959], ["Si", 0.8333, 0.3333, 0.4959], ["Si", 0.0, 0.6667, 0.4959], ["Si", 0.0, 0.1667, 0.4959], ["C", 0.1667, 0.6667, 0.4819], ["C", 0.3333, 0.0, 0.4819], ["C", 0.1667, 0.1667, 0.4819], ["C", 0.3333, 0.5, 0.4819], ["C", 0.5, 0.8333, 0.4819], ["C", 0.5, 0.3333, 0.4819], ["C", 0.6667, 0.6667, 0.4819], ["C", 0.8333, 0.0, 0.4819], ["C", 0.6667, 0.1667, 0.4819], ["C", 0.8333, 0.5, 0.4819], ["C", 0.0, 0.8333, 0.4819], ["C", 0.0, 0.3333, 0.4819], ["Si", 0.1667, 0.6667, 0.4401], ["Si", 0.3333, 0.0, 0.4401], ["Si", 0.1667, 0.1667, 0.4401], ["Si", 0.3333, 0.5, 0.4401], ["Si", 0.5, 0.8333, 0.4401], ["Si", 0.5, 0.3333, 0.4401], ["Si", 0.6667, 0.6667, 0.4401], ["Si", 0.8333, 0.0, 0.4401], ["Si", 0.6667, 0.1667, 0.4401], ["Si", 0.8333, 0.5, 0.4401], ["Si", 0.0, 0.8333, 0.4401], ["Si", 0.0, 0.3333, 0.4401], ["C", 1.0, 0.5, 0.4262], ["C", 0.1667, 0.8333, 0.4262], ["C", 0.0, 0.0, 0.4262], ["C", 0.1667, 0.3333, 0.4262], ["C", 0.3333, 0.6667, 0.4262], ["C", 0.3333, 0.1667, 0.4262], ["C", 0.5, 0.5, 0.4262], ["C", 0.6667, 0.8333, 0.4262], ["C", 0.5, 1.0, 0.4262], ["C", 0.6667, 0.3333, 0.4262], ["C", 0.8333, 0.6667, 0.4262], ["C", 0.8333, 0.1667, 0.4262], ["Si", 1.0, 0.5, 0.3843], ["Si", 0.1667, 0.8333, 0.3843], ["Si", 0.0, 0.0, 0.3843], ["Si", 0.1667, 0.3333, 0.3843], ["Si", 0.3333, 0.6667, 0.3843], ["Si", 0.3333, 0.1667, 0.3843], ["Si", 0.5, 0.5, 0.3843], ["Si", 0.6667, 0.8333, 0.3843], ["Si", 0.5, 1.0, 0.3843], ["Si", 0.6667, 0.3333, 0.3843], ["Si", 0.8333, 0.6667, 0.3843], ["Si", 0.8333, 0.1667, 0.3843], ["C", 0.1667, 0.6667, 0.3703], ["C", 0.3333, 0.0, 0.3703], ["C", 0.1667, 0.1667, 0.3703], ["C", 0.3333, 0.5, 0.3703], ["C", 0.5, 0.8333, 0.3703], ["C", 0.5, 0.3333, 0.3703], ["C", 0.6667, 0.6667, 0.3703], ["C", 0.8333, 0.0, 0.3703], ["C", 0.6667, 0.1667, 0.3703], ["C", 0.8333, 0.5, 0.3703], ["C", 0.0, 0.8333, 0.3703], ["C", 0.0, 0.3333, 0.3703], ["H", 0.1667, 0.6667, 0.3466], ["H", 0.3333, 0.0, 0.3466], ["H", 0.1667, 0.1667, 0.3466], ["H", 0.3333, 0.5, 0.3466], ["H", 0.5, 0.8333, 0.3466], ["H", 0.5, 0.3333, 0.3466], ["H", 0.6667, 0.6667, 0.3466], ["H", 0.8333, 0.0, 0.3466], ["H", 0.6667, 0.1667, 0.3466], ["H", 0.8333, 0.5, 0.3466], ["H", 0.0, 0.8333, 0.3466], ["H", 0.0, 0.3333, 0.3466], ["Si", 0.0043, 0.4982, 0.0011], ["Si", 0.1595, 0.8262, 0.9985], ["Si", 0.0022, 0.997, 0.9984], ["Si", 0.163, 0.3278, 0.999], ["Si", 0.334, 0.6669, 0.0004], ["Si", 0.3348, 0.1667, 0.999], ["Si", 0.5043, 0.5026, 0.9991], ["Si", 0.6685, 0.8335, 0.0024], ["Si", 0.5003, 0.002, 0.9983], ["Si", 0.6714, 0.3325, 0.9978], ["Si", 0.8279, 0.6656, 0.0016], ["Si", 0.8319, 0.1591, 0.0012], ["C", 0.168, 0.6663, 0.0143], ["C", 0.3307, 0.9966, 0.0121], ["C", 0.1675, 0.1649, 0.0135], ["C", 0.3329, 0.4973, 0.0125], ["C", 0.501, 0.8355, 0.0135], ["C", 0.5037, 0.3338, 0.0122], ["C", 0.6641, 0.6657, 0.0157], ["C", 0.8365, 0.9967, 0.0149], ["C", 0.6664, 0.1656, 0.0134], ["C", 0.8354, 0.5, 0.013], ["C", 0.998, 0.8309, 0.014], ["C", 0.9988, 0.3294, 0.0143], ["Si", 0.1668, 0.6669, 0.0559], ["Si", 0.3326, 0.9992, 0.0549], ["Si", 0.1667, 0.1663, 0.0553], ["Si", 0.3332, 0.4991, 0.0552], ["Si", 0.5001, 0.8343, 0.0557], ["Si", 0.5007, 0.3334, 0.0549], ["Si", 0.666, 0.6664, 0.0567], ["Si", 0.8345, 0.9994, 0.0562], ["Si", 0.6661, 0.1665, 0.0554], ["Si", 0.8335, 0.4997, 0.0555], ["Si", 0.9998, 0.8335, 0.0556], ["Si", 1.0, 0.3325, 0.0559], ["C", 0.1667, 0.5, 0.0697], ["C", 0.3333, 0.8333, 0.0697], ["C", 0.1667, 1.0, 0.0697], ["C", 0.3333, 0.3333, 0.0697], ["C", 0.5, 0.6667, 0.0697], ["C", 0.5, 0.1667, 0.0697], ["C", 0.6667, 0.5, 0.0697], ["C", 0.8333, 0.8333, 0.0697], ["C", 0.6667, 1.0, 0.0697], ["C", 0.8333, 0.3333, 0.0697], ["C", 0.0, 0.6667, 0.0697], ["C", 0.0, 0.1667, 0.0697], ["Si", 0.1667, 0.5, 0.1116], ["Si", 0.3333, 0.8333, 0.1116], ["Si", 0.1667, 1.0, 0.1116], ["Si", 0.3333, 0.3333, 0.1116], ["Si", 0.5, 0.6667, 0.1116], ["Si", 0.5, 0.1667, 0.1116], ["Si", 0.6667, 0.5, 0.1116], ["Si", 0.8333, 0.8333, 0.1116], ["Si", 0.6667, 1.0, 0.1116], ["Si", 0.8333, 0.3333, 0.1116], ["Si", 0.0, 0.6667, 0.1116], ["Si", 0.0, 0.1667, 0.1116], ["C", 0.1667, 0.6667, 0.1256], ["C", 0.3333, 0.0, 0.1256], ["C", 0.1667, 0.1667, 0.1256], ["C", 0.3333, 0.5, 0.1256], ["C", 0.5, 0.8333, 0.1256], ["C", 0.5, 0.3333, 0.1256], ["C", 0.6667, 0.6667, 0.1256], ["C", 0.8333, 0.0, 0.1256], ["C", 0.6667, 0.1667, 0.1256], ["C", 0.8333, 0.5, 0.1256], ["C", 0.0, 0.8333, 0.1256], ["C", 0.0, 0.3333, 0.1256], ["Si", 0.1667, 0.6667, 0.1675], ["Si", 0.3333, 0.0, 0.1675], ["Si", 0.1667, 0.1667, 0.1675], ["Si", 0.3333, 0.5, 0.1675], ["Si", 0.5, 0.8333, 0.1675], ["Si", 0.5, 0.3333, 0.1675], ["Si", 0.6667, 0.6667, 0.1675], ["Si", 0.8333, 0.0, 0.1675], ["Si", 0.6667, 0.1667, 0.1675], ["Si", 0.8333, 0.5, 0.1675], ["Si", 0.0, 0.8333, 0.1675], ["Si", 0.0, 0.3333, 0.1675], ["C", 1.0, 0.5, 0.1813], ["C", 0.1667, 0.8333, 0.1813], ["C", 0.0, 0.0, 0.1813], ["C", 0.1667, 0.3333, 0.1813], ["C", 0.3333, 0.6667, 0.1813], ["C", 0.3333, 0.1667, 0.1813], ["C", 0.5, 0.5, 0.1813], ["C", 0.6667, 0.8333, 0.1813], ["C", 0.5, 1.0, 0.1813], ["C", 0.6667, 0.3333, 0.1813], ["C", 0.8333, 0.6667, 0.1813], ["C", 0.8333, 0.1667, 0.1813], ["Si", 1.0, 0.5, 0.2233], ["Si", 0.1667, 0.8333, 0.2233], ["Si", 0.0, 0.0, 0.2233], ["Si", 0.1667, 0.3333, 0.2233], ["Si", 0.3333, 0.6667, 0.2233], ["Si", 0.3333, 0.1667, 0.2233], ["Si", 0.5, 0.5, 0.2233], ["Si", 0.6667, 0.8333, 0.2233], ["Si", 0.5, 1.0, 0.2233], ["Si", 0.6667, 0.3333, 0.2233], ["Si", 0.8333, 0.6667, 0.2233], ["Si", 0.8333, 0.1667, 0.2233], ["C", 0.1667, 0.6667, 0.2373], ["C", 0.3333, 0.0, 0.2373], ["C", 0.1667, 0.1667, 0.2373], ["C", 0.3333, 0.5, 0.2373], ["C", 0.5, 0.8333, 0.2373], ["C", 0.5, 0.3333, 0.2373], ["C", 0.6667, 0.6667, 0.2373], ["C", 0.8333, 0.0, 0.2373], ["C", 0.6667, 0.1667, 0.2373], ["C", 0.8333, 0.5, 0.2373], ["C", 0.0, 0.8333, 0.2373], ["C", 0.0, 0.3333, 0.2373], ["H", 0.1667, 0.6667, 0.261], ["H", 0.3333, 0.0, 0.261], ["H", 0.1667, 0.1667, 0.261], ["H", 0.3333, 0.5, 0.261], ["H", 0.5, 0.8333, 0.261], ["H", 0.5, 0.3333, 0.261], ["H", 0.6667, 0.6667, 0.261], ["H", 0.8333, 0.0, 0.261], ["H", 0.6667, 0.1667, 0.261], ["H", 0.8333, 0.5, 0.261], ["H", 0.0, 0.8333, 0.261], ["H", 0.0, 0.3333, 0.261], ["O", 0.4601, 0.4232, 0.8371], ["Si", 0.1548, 0.0142, 0.6577], ["Si", 0.339, 0.5509, 0.7906], ["O", 0.2397, 0.1993, 0.8477], ["Si", 0.2672, 0.5399, 0.6672], ["O", 0.5142, 0.0406, 0.6439], ["O", 0.3285, 0.2136, 0.7919], ["O", 0.7244, 0.6961, 0.8315], ["O", 0.4824, 0.1734, 0.8445], ["O", 0.3246, 0.7987, 0.7419], ["O", 0.1943, 0.3914, 0.6461], ["Hf", 0.1643, 0.5952, 0.7361], ["O", 0.7631, 0.2379, 0.8714], ["O", 0.7991, 0.793, 0.922], ["Si", 0.0669, 0.0841, 0.7146], ["Hf", 0.1748, 0.161, 0.9378], ["Hf", 0.7828, 0.3995, 0.8468], ["O", 0.3074, 0.1521, 0.644], ["O", 0.8247, 0.1316, 0.9659], ["Si", 0.4399, 0.009, 0.835], ["O", 0.0826, 0.9507, 0.78], ["O", 0.6742, 0.8288, 0.9652], ["O", 0.836, 0.3137, 0.8096], ["O", 0.332, 0.1723, 0.9627], ["N", 0.2657, 0.8873, 0.848], ["Hf", 0.6091, 0.166, 0.6791], ["O", 0.6714, 0.6177, 0.6929], ["O", 0.3371, 0.6764, 0.9645], ["O", 0.1784, 0.4937, 0.9174], ["O", 0.8528, 0.5165, 0.6899], ["O", 0.3103, 0.6712, 0.6433], ["Si", 0.6013, 0.5479, 0.8177], ["O", 0.7402, 0.1126, 0.6956], ["Hf", 0.2001, 0.671, 0.8463], ["O", 0.0978, 0.3411, 0.8643], ["N", 0.6719, 0.8172, 0.6503], ["O", 0.7586, 0.5465, 0.7406], ["O", 0.2289, 0.3823, 0.8054], ["O", 0.9892, 0.451, 0.7628], ["O", 0.589, 0.3275, 0.7005], ["Hf", 0.7488, 0.3443, 0.9201], ["O", 0.244, 0.0709, 0.8939], ["Si", 0.8539, 0.5127, 0.6545], ["Hf", 0.9127, 0.8504, 0.8131], ["Hf", 0.9177, 0.7674, 0.749], ["N", 0.898, 0.9356, 0.725], ["O", 0.6786, 0.4489, 0.8096], ["O", 0.9808, 0.1103, 0.8164], ["Si", 0.6915, 0.0595, 0.8752], ["O", 0.5362, 0.6724, 0.9196], ["N", 0.0072, 0.9963, 0.9598], ["O", 0.0071, 0.1093, 0.9072], ["Si", 0.0543, 0.3908, 0.9435], ["O", 0.4234, 0.5916, 0.6829], ["O", 0.3198, 0.0424, 0.7499], ["Hf", 0.3706, 0.6974, 0.9226], ["N", 0.6596, 0.0256, 0.9122], ["N", 0.1604, 0.0168, 0.6953], ["O", 0.0228, 0.4935, 0.965], ["O", 0.0644, 0.7327, 0.7291], ["Hf", 0.5103, 0.0127, 0.7569], ["O", 0.1661, 0.1717, 0.744], ["Hf", 0.9692, 0.7517, 0.9329], ["Si", 0.5085, 0.0252, 0.9258], ["N", 0.1435, 0.3154, 0.9604], ["O", 0.3103, 0.6073, 0.8743], ["O", 0.5186, 0.1763, 0.9121], ["O", 0.8416, 0.6477, 0.6414], ["O", 0.2919, 0.6481, 0.8102], ["O", 0.1691, 0.5445, 0.6945], ["O", 0.7069, 0.3562, 0.6434], ["Si", 0.8023, 0.9705, 0.7519], ["O", 0.8072, 0.0156, 0.864], ["O", 0.1669, 0.8704, 0.6451], ["O", 0.5301, 0.516, 0.6423], ["O", 0.8683, 0.5507, 0.9195], ["O", 0.9934, 0.51, 0.6417], ["O", 0.637, 0.9318, 0.749], ["Si", 0.2227, 0.0958, 0.7675], ["O", 0.6506, 0.2296, 0.7584], ["O", 0.5502, 0.9747, 0.8539], ["O", 0.3718, 0.8783, 0.9131], ["O", 0.8934, 0.141, 0.7616], ["Hf", 0.7871, 0.4158, 0.7734], ["O", 0.0799, 0.7898, 0.8946], ["Si", 0.1634, 0.924, 0.8728], ["O", 0.1268, 0.8008, 0.9629], ["Hf", 0.9867, 0.272, 0.7931], ["O", 0.0323, 0.9302, 0.8526], ["O", 0.5031, 0.0116, 0.9618], ["O", 0.4655, 0.0226, 0.7072], ["Hf", 0.8448, 0.0358, 0.6716], ["O", 0.9113, 0.6868, 0.7896], ["Hf", 0.8283, 0.0036, 0.9344], ["Si", 0.5807, 0.6475, 0.6668], ["O", 0.0261, 0.1787, 0.6939], ["O", 0.2841, 0.5291, 0.7575], ["Hf", 0.0206, 0.122, 0.8622], ["O", 0.4618, 0.9933, 0.8001], ["O", 0.9879, 0.5557, 0.8474], ["O", 0.8018, 0.8576, 0.7773], ["O", 0.8316, 0.1648, 0.6419], ["Hf", 0.4343, 0.2616, 0.8789], ["Si", 0.2263, 0.4371, 0.8869], ["Si", 0.7023, 0.4935, 0.7057], ["O", 0.6531, 0.4087, 0.8792], ["Hf", 0.2566, 0.9125, 0.7137], ["O", 0.6861, 0.3317, 0.9617], ["Si", 0.3118, 0.2978, 0.8198], ["Si", 0.6557, 0.6841, 0.9453], ["N", 0.0028, 0.0071, 0.645], ["O", 0.801, 0.6679, 0.9655], ["O", 0.3172, 0.3595, 0.8978], ["O", 0.9157, 0.3078, 0.9223], ["O", 0.5039, 0.5771, 0.793], ["O", 0.5325, 0.5332, 0.9632]]}, "structure_after_r2scan": {"lattice_angstrom": [[9.228, 5.328, 0.0], [-9.228, 5.328, 0.0], [0.0, 0.0, 45.107]], "sites_fractional": [["Si", 0.0013, 0.5027, 0.6055], ["Si", 0.1667, 0.8398, 0.6085], ["Si", 0.9973, 0.0033, 0.6076], ["Si", 0.1727, 0.3444, 0.6096], ["Si", 0.3315, 0.6711, 0.6073], ["Si", 0.3295, 0.1665, 0.6081], ["Si", 0.5052, 0.5037, 0.6067], ["Si", 0.6653, 0.8292, 0.6114], ["Si", 0.5015, 0.0064, 0.6083], ["Si", 0.6704, 0.3348, 0.606], ["Si", 0.8354, 0.6683, 0.6057], ["Si", 0.834, 0.168, 0.6062], ["C", 0.1663, 0.6722, 0.5938], ["C", 0.3336, 0.0024, 0.5938], ["C", 0.167, 0.1735, 0.5944], ["C", 0.3375, 0.5058, 0.5939], ["C", 0.5015, 0.8368, 0.5957], ["C", 0.4999, 0.3326, 0.5949], ["C", 0.6693, 0.6696, 0.5933], ["C", 0.8291, 0.9979, 0.5941], ["C", 0.6681, 0.1691, 0.5929], ["C", 0.834, 0.501, 0.5918], ["C", 0.0009, 0.8367, 0.5935], ["C", 0.0035, 0.3364, 0.594], ["Si", 0.1666, 0.6684, 0.5517], ["Si", 0.333, 1.0, 0.552], ["Si", 0.1667, 0.1685, 0.5523], ["Si", 0.3339, 0.5007, 0.5519], ["Si", 0.5008, 0.834, 0.5527], ["Si", 0.4995, 0.3325, 0.552], ["Si", 0.6672, 0.6681, 0.5517], ["Si", 0.8317, 0.9983, 0.5522], ["Si", 0.6666, 0.1668, 0.5514], ["Si", 0.8332, 0.4998, 0.5508], ["Si", 0.0003, 0.8339, 0.5517], ["Si", 0.0011, 0.3335, 0.5518], ["C", 0.1667, 0.5, 0.5379], ["C", 0.3333, 0.8333, 0.5379], ["C", 0.1667, 1.0, 0.5379], ["C", 0.3333, 0.3333, 0.5379], ["C", 0.5, 0.6667, 0.5379], ["C", 0.5, 0.1667, 0.5379], ["C", 0.6667, 0.5, 0.5379], ["C", 0.8333, 0.8333, 0.5379], ["C", 0.6667, 1.0, 0.5379], ["C", 0.8333, 0.3333, 0.5379], ["C", 0.0, 0.6667, 0.5379], ["C", 0.0, 0.1667, 0.5379], ["Si", 0.1667, 0.5, 0.4959], ["Si", 0.3333, 0.8333, 0.4959], ["Si", 0.1667, 1.0, 0.4959], ["Si", 0.3333, 0.3333, 0.4959], ["Si", 0.5, 0.6667, 0.4959], ["Si", 0.5, 0.1667, 0.4959], ["Si", 0.6667, 0.5, 0.4959], ["Si", 0.8333, 0.8333, 0.4959], ["Si", 0.6667, 1.0, 0.4959], ["Si", 0.8333, 0.3333, 0.4959], ["Si", 0.0, 0.6667, 0.4959], ["Si", 0.0, 0.1667, 0.4959], ["C", 0.1667, 0.6667, 0.4819], ["C", 0.3333, 0.0, 0.4819], ["C", 0.1667, 0.1667, 0.4819], ["C", 0.3333, 0.5, 0.4819], ["C", 0.5, 0.8333, 0.4819], ["C", 0.5, 0.3333, 0.4819], ["C", 0.6667, 0.6667, 0.4819], ["C", 0.8333, 0.0, 0.4819], ["C", 0.6667, 0.1667, 0.4819], ["C", 0.8333, 0.5, 0.4819], ["C", 0.0, 0.8333, 0.4819], ["C", 0.0, 0.3333, 0.4819], ["Si", 0.1667, 0.6667, 0.4401], ["Si", 0.3333, 0.0, 0.4401], ["Si", 0.1667, 0.1667, 0.4401], ["Si", 0.3333, 0.5, 0.4401], ["Si", 0.5, 0.8333, 0.4401], ["Si", 0.5, 0.3333, 0.4401], ["Si", 0.6667, 0.6667, 0.4401], ["Si", 0.8333, 0.0, 0.4401], ["Si", 0.6667, 0.1667, 0.4401], ["Si", 0.8333, 0.5, 0.4401], ["Si", 0.0, 0.8333, 0.4401], ["Si", 0.0, 0.3333, 0.4401], ["C", 1.0, 0.5, 0.4262], ["C", 0.1667, 0.8333, 0.4262], ["C", 0.0, 0.0, 0.4262], ["C", 0.1667, 0.3333, 0.4262], ["C", 0.3333, 0.6667, 0.4262], ["C", 0.3333, 0.1667, 0.4262], ["C", 0.5, 0.5, 0.4262], ["C", 0.6667, 0.8333, 0.4262], ["C", 0.5, 1.0, 0.4262], ["C", 0.6667, 0.3333, 0.4262], ["C", 0.8333, 0.6667, 0.4262], ["C", 0.8333, 0.1667, 0.4262], ["Si", 1.0, 0.5, 0.3843], ["Si", 0.1667, 0.8333, 0.3843], ["Si", 0.0, 0.0, 0.3843], ["Si", 0.1667, 0.3333, 0.3843], ["Si", 0.3333, 0.6667, 0.3843], ["Si", 0.3333, 0.1667, 0.3843], ["Si", 0.5, 0.5, 0.3843], ["Si", 0.6667, 0.8333, 0.3843], ["Si", 0.5, 1.0, 0.3843], ["Si", 0.6667, 0.3333, 0.3843], ["Si", 0.8333, 0.6667, 0.3843], ["Si", 0.8333, 0.1667, 0.3843], ["C", 0.1667, 0.6667, 0.3703], ["C", 0.3333, 0.0, 0.3703], ["C", 0.1667, 0.1667, 0.3703], ["C", 0.3333, 0.5, 0.3703], ["C", 0.5, 0.8333, 0.3703], ["C", 0.5, 0.3333, 0.3703], ["C", 0.6667, 0.6667, 0.3703], ["C", 0.8333, 0.0, 0.3703], ["C", 0.6667, 0.1667, 0.3703], ["C", 0.8333, 0.5, 0.3703], ["C", 0.0, 0.8333, 0.3703], ["C", 0.0, 0.3333, 0.3703], ["H", 0.1667, 0.6667, 0.3466], ["H", 0.3333, 0.0, 0.3466], ["H", 0.1667, 0.1667, 0.3466], ["H", 0.3333, 0.5, 0.3466], ["H", 0.5, 0.8333, 0.3466], ["H", 0.5, 0.3333, 0.3466], ["H", 0.6667, 0.6667, 0.3466], ["H", 0.8333, 0.0, 0.3466], ["H", 0.6667, 0.1667, 0.3466], ["H", 0.8333, 0.5, 0.3466], ["H", 0.0, 0.8333, 0.3466], ["H", 0.0, 0.3333, 0.3466], ["Si", 0.0026, 0.4962, 0.001], ["Si", 0.1574, 0.8239, 0.9986], ["Si", 0.0001, 0.9949, 0.9988], ["Si", 0.1614, 0.3262, 0.9992], ["Si", 0.3326, 0.6648, 0.0002], ["Si", 0.3333, 0.1649, 0.9994], ["Si", 0.503, 0.5007, 0.9996], ["Si", 0.6668, 0.8314, 0.0027], ["Si", 0.4982, 0.9994, 0.9986], ["Si", 0.6693, 0.3301, 0.9982], ["Si", 0.8269, 0.6636, 0.002], ["Si", 0.8293, 0.1568, 0.0012], ["C", 0.1666, 0.6642, 0.0141], ["C", 0.3291, 0.9946, 0.0121], ["C", 0.1662, 0.1635, 0.0136], ["C", 0.3317, 0.4958, 0.0126], ["C", 0.4994, 0.8334, 0.0134], ["C", 0.5022, 0.3321, 0.0124], ["C", 0.6632, 0.6643, 0.0159], ["C", 0.8344, 0.9951, 0.015], ["C", 0.6646, 0.1633, 0.0135], ["C", 0.8342, 0.4981, 0.0129], ["C", 0.9967, 0.8291, 0.0141], ["C", 0.9967, 0.3275, 0.0143], ["Si", 0.1667, 0.6666, 0.0558], ["Si", 0.3322, 0.9986, 0.0549], ["Si", 0.1663, 0.166, 0.0554], ["Si", 0.3329, 0.4988, 0.0552], ["Si", 0.4997, 0.8338, 0.0557], ["Si", 0.5005, 0.3331, 0.0551], ["Si", 0.6659, 0.6663, 0.0568], ["Si", 0.8342, 0.9991, 0.0563], ["Si", 0.6659, 0.1661, 0.0555], ["Si", 0.8334, 0.4993, 0.0555], ["Si", 0.9996, 0.8331, 0.0558], ["Si", 0.9995, 0.3321, 0.0559], ["C", 0.1667, 0.5, 0.0697], ["C", 0.3333, 0.8333, 0.0697], ["C", 0.1667, 1.0, 0.0697], ["C", 0.3333, 0.3333, 0.0697], ["C", 0.5, 0.6667, 0.0697], ["C", 0.5, 0.1667, 0.0697], ["C", 0.6667, 0.5, 0.0697], ["C", 0.8333, 0.8333, 0.0697], ["C", 0.6667, 1.0, 0.0697], ["C", 0.8333, 0.3333, 0.0697], ["C", 0.0, 0.6667, 0.0697], ["C", 0.0, 0.1667, 0.0697], ["Si", 0.1667, 0.5, 0.1116], ["Si", 0.3333, 0.8333, 0.1116], ["Si", 0.1667, 1.0, 0.1116], ["Si", 0.3333, 0.3333, 0.1116], ["Si", 0.5, 0.6667, 0.1116], ["Si", 0.5, 0.1667, 0.1116], ["Si", 0.6667, 0.5, 0.1116], ["Si", 0.8333, 0.8333, 0.1116], ["Si", 0.6667, 1.0, 0.1116], ["Si", 0.8333, 0.3333, 0.1116], ["Si", 0.0, 0.6667, 0.1116], ["Si", 0.0, 0.1667, 0.1116], ["C", 0.1667, 0.6667, 0.1256], ["C", 0.3333, 0.0, 0.1256], ["C", 0.1667, 0.1667, 0.1256], ["C", 0.3333, 0.5, 0.1256], ["C", 0.5, 0.8333, 0.1256], ["C", 0.5, 0.3333, 0.1256], ["C", 0.6667, 0.6667, 0.1256], ["C", 0.8333, 0.0, 0.1256], ["C", 0.6667, 0.1667, 0.1256], ["C", 0.8333, 0.5, 0.1256], ["C", 0.0, 0.8333, 0.1256], ["C", 0.0, 0.3333, 0.1256], ["Si", 0.1667, 0.6667, 0.1675], ["Si", 0.3333, 0.0, 0.1675], ["Si", 0.1667, 0.1667, 0.1675], ["Si", 0.3333, 0.5, 0.1675], ["Si", 0.5, 0.8333, 0.1675], ["Si", 0.5, 0.3333, 0.1675], ["Si", 0.6667, 0.6667, 0.1675], ["Si", 0.8333, 0.0, 0.1675], ["Si", 0.6667, 0.1667, 0.1675], ["Si", 0.8333, 0.5, 0.1675], ["Si", 0.0, 0.8333, 0.1675], ["Si", 0.0, 0.3333, 0.1675], ["C", 1.0, 0.5, 0.1813], ["C", 0.1667, 0.8333, 0.1813], ["C", 0.0, 0.0, 0.1813], ["C", 0.1667, 0.3333, 0.1813], ["C", 0.3333, 0.6667, 0.1813], ["C", 0.3333, 0.1667, 0.1813], ["C", 0.5, 0.5, 0.1813], ["C", 0.6667, 0.8333, 0.1813], ["C", 0.5, 1.0, 0.1813], ["C", 0.6667, 0.3333, 0.1813], ["C", 0.8333, 0.6667, 0.1813], ["C", 0.8333, 0.1667, 0.1813], ["Si", 1.0, 0.5, 0.2233], ["Si", 0.1667, 0.8333, 0.2233], ["Si", 0.0, 0.0, 0.2233], ["Si", 0.1667, 0.3333, 0.2233], ["Si", 0.3333, 0.6667, 0.2233], ["Si", 0.3333, 0.1667, 0.2233], ["Si", 0.5, 0.5, 0.2233], ["Si", 0.6667, 0.8333, 0.2233], ["Si", 0.5, 1.0, 0.2233], ["Si", 0.6667, 0.3333, 0.2233], ["Si", 0.8333, 0.6667, 0.2233], ["Si", 0.8333, 0.1667, 0.2233], ["C", 0.1667, 0.6667, 0.2373], ["C", 0.3333, 0.0, 0.2373], ["C", 0.1667, 0.1667, 0.2373], ["C", 0.3333, 0.5, 0.2373], ["C", 0.5, 0.8333, 0.2373], ["C", 0.5, 0.3333, 0.2373], ["C", 0.6667, 0.6667, 0.2373], ["C", 0.8333, 0.0, 0.2373], ["C", 0.6667, 0.1667, 0.2373], ["C", 0.8333, 0.5, 0.2373], ["C", 0.0, 0.8333, 0.2373], ["C", 0.0, 0.3333, 0.2373], ["H", 0.1667, 0.6667, 0.261], ["H", 0.3333, 0.0, 0.261], ["H", 0.1667, 0.1667, 0.261], ["H", 0.3333, 0.5, 0.261], ["H", 0.5, 0.8333, 0.261], ["H", 0.5, 0.3333, 0.261], ["H", 0.6667, 0.6667, 0.261], ["H", 0.8333, 0.0, 0.261], ["H", 0.6667, 0.1667, 0.261], ["H", 0.8333, 0.5, 0.261], ["H", 0.0, 0.8333, 0.261], ["H", 0.0, 0.3333, 0.261], ["O", 0.4478, 0.3998, 0.8365], ["Si", 0.1509, 0.01, 0.658], ["Si", 0.3263, 0.527, 0.7898], ["O", 0.2272, 0.1778, 0.8473], ["Si", 0.263, 0.532, 0.6667], ["O", 0.5098, 0.0325, 0.6439], ["O", 0.3186, 0.1875, 0.7918], ["O", 0.7082, 0.6689, 0.8323], ["O", 0.4721, 0.1516, 0.8442], ["O", 0.3133, 0.7778, 0.7398], ["O", 0.1913, 0.3834, 0.6461], ["Hf", 0.1497, 0.5746, 0.7353], ["O", 0.757, 0.2167, 0.8696], ["O", 0.7964, 0.7873, 0.9221], ["Si", 0.0523, 0.0625, 0.7157], ["Hf", 0.1724, 0.1567, 0.9384], ["Hf", 0.7713, 0.3767, 0.8458], ["O", 0.304, 0.1471, 0.6445], ["O", 0.8221, 0.1279, 0.9658], ["Si", 0.4299, 0.987, 0.8345], ["O", 0.0701, 0.9288, 0.7816], ["O", 0.6734, 0.8254, 0.9653], ["O", 0.8228, 0.2932, 0.8083], ["O", 0.329, 0.1695, 0.9632], ["N", 0.2558, 0.8662, 0.8475], ["Hf", 0.6, 0.1554, 0.6793], ["O", 0.6626, 0.6082, 0.6935], ["O", 0.336, 0.6718, 0.9641], ["O", 0.1738, 0.4821, 0.9171], ["O", 0.844, 0.5077, 0.69], ["O", 0.3071, 0.6645, 0.6433], ["Si", 0.5878, 0.5239, 0.8169], ["O", 0.7294, 0.1004, 0.6956], ["Hf", 0.1886, 0.6486, 0.846], ["O", 0.0934, 0.3274, 0.8641], ["N", 0.6676, 0.8116, 0.6506], ["O", 0.747, 0.5287, 0.7411], ["O", 0.2181, 0.358, 0.8042], ["O", 0.974, 0.4301, 0.7616], ["O", 0.5801, 0.3166, 0.7009], ["Hf", 0.7407, 0.3353, 0.9205], ["O", 0.2385, 0.0527, 0.893], ["Si", 0.8478, 0.5064, 0.6546], ["Hf", 0.8956, 0.8259, 0.8145], ["Hf", 0.9095, 0.7476, 0.7507], ["N", 0.8882, 0.9126, 0.7271], ["O", 0.6637, 0.4254, 0.8083], ["O", 0.9665, 0.0984, 0.8175], ["Si", 0.6821, 0.0393, 0.875], ["O", 0.5336, 0.6665, 0.9201], ["N", 0.0036, 0.9933, 0.9601], ["O", 0.0056, 0.1042, 0.9076], ["Si", 0.0492, 0.3839, 0.9435], ["O", 0.4178, 0.5861, 0.6833], ["O", 0.2986, 0.0107, 0.749], ["Hf", 0.3659, 0.6872, 0.9223], ["N", 0.6523, 0.015, 0.9123], ["N", 0.1501, 0.0022, 0.6958], ["O", 0.0208, 0.4893, 0.9647], ["O", 0.055, 0.7164, 0.7298], ["Hf", 0.4922, 0.985, 0.7558], ["O", 0.1515, 0.1488, 0.7452], ["Hf", 0.9643, 0.7436, 0.9329], ["Si", 0.5022, 0.0149, 0.9262], ["N", 0.1391, 0.3097, 0.9606], ["O", 0.3059, 0.594, 0.8741], ["O", 0.5108, 0.165, 0.9125], ["O", 0.8381, 0.6434, 0.6419], ["O", 0.278, 0.6216, 0.8101], ["O", 0.1602, 0.5325, 0.6936], ["O", 0.7012, 0.3507, 0.6436], ["Si", 0.7871, 0.9457, 0.7527], ["O", 0.7973, 0.9905, 0.8657], ["O", 0.1645, 0.8661, 0.6456], ["O", 0.5247, 0.5118, 0.6425], ["O", 0.8569, 0.5413, 0.9202], ["O", 0.9886, 0.5055, 0.6421], ["O", 0.6216, 0.9056, 0.7488], ["Si", 0.2095, 0.0698, 0.7677], ["O", 0.6316, 0.2022, 0.7575], ["O", 0.5418, 0.9542, 0.8533], ["O", 0.3649, 0.8677, 0.9138], ["O", 0.875, 0.1167, 0.762], ["Hf", 0.7688, 0.3867, 0.7723], ["O", 0.073, 0.7716, 0.8945], ["Si", 0.1552, 0.905, 0.8724], ["O", 0.1218, 0.7957, 0.9631], ["Hf", 0.975, 0.2523, 0.7921], ["O", 0.0215, 0.9117, 0.8532], ["O", 0.5002, 0.0065, 0.9622], ["O", 0.4541, 0.0085, 0.7068], ["Hf", 0.8373, 0.029, 0.6705], ["O", 0.8994, 0.667, 0.7913], ["Hf", 0.8253, 0.9986, 0.9346], ["Si", 0.5752, 0.6417, 0.667], ["O", 0.0099, 0.1592, 0.6962], ["O", 0.2694, 0.5093, 0.7568], ["Hf", 0.0113, 0.1059, 0.8625], ["O", 0.4495, 0.969, 0.7994], ["O", 0.9777, 0.532, 0.8473], ["O", 0.7875, 0.8375, 0.7791], ["O", 0.8291, 0.163, 0.6421], ["Hf", 0.4254, 0.2427, 0.8783], ["Si", 0.2214, 0.4239, 0.8867], ["Si", 0.6928, 0.4832, 0.7058], ["O", 0.6461, 0.3894, 0.8785], ["Hf", 0.2443, 0.8894, 0.7106], ["O", 0.682, 0.3265, 0.9621], ["Si", 0.2997, 0.2738, 0.819], ["Si", 0.6544, 0.6798, 0.9457], ["N", 0.0008, 0.0057, 0.6452], ["O", 0.7998, 0.6654, 0.9658], ["O", 0.3108, 0.3449, 0.8977], ["O", 0.9099, 0.3024, 0.9222], ["O", 0.4915, 0.5547, 0.7923], ["O", 0.5316, 0.5298, 0.9637]]}, "definitions": "The barrier for holes is the channel's valence edge less the insulator's, and that for electrons is the insulator's conduction edge less the channel's. By our own rule, the glass's valence edge passes over one filled level for every 20 anions, which in oxides usually puts it 0.2 to 0.7 eV under the highest, and with nitrogen can put it further. Its conduction edge passes over up to as many empty levels that are spread over fewer than ten atoms.", "run_times": ["r²SCAN and HSE06 on the channel's crystal (8 atoms): 8 s on 16 vCPUs (Intel Xeon).", "melt, quench and vibrations of the glass with PET-MAD, 6 runs (110 atoms): 925 to 1,493 s each on 4 vCPUs (Intel Xeon).", "r²SCAN relaxation of the glass in the DFT code, 6 runs (110 atoms): 160 to 501 s each on 16 vCPUs (AMD EPYC).", "levels of the glass in the DFT code, once with HSE06 and twice with dielectric-dependent PBE0, 6 runs (110 atoms): 530 to 707 s each on 16 vCPUs (AMD EPYC, Intel Xeon).", "melt and quench of the insulator on the channel with PET-MAD, 10 runs (284 atoms): 623 to 2,651 s each on 16 vCPUs (AMD EPYC, Intel Xeon).", "r²SCAN relaxation of the stack in the DFT code, 10 runs (380 atoms): 234 to 429 s each on 16 vCPUs (AMD EPYC, Intel Xeon)."]}